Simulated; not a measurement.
{"material": "amorphous SiO₂/largely crystalline HfO₂ with an oxide layer of 50% Sn and 50% Ti, at 10.9×10¹⁴ cations/cm²", "family": "thinner and thicker dipole layers between amorphous silica and largely crystalline hafnia", "design": {"dopant": "Ti", "codopant": "Sn", "share": 50, "cations": 12}, "added_cations_1e14_per_cm2": {"Sn": 5.44, "Ti": 5.44}, "method": "Learned potentials made this structure. NEP89 quenched the two films, and PET-MAD relaxed them, and then, with every mass set to 25 u, melted the middle of the stack at 5000 K, held it at 3200 K for 4.5 ps, cooled it to 1400 K in 9 ps and then to 100 K, and relaxed it. r²SCAN at 500 eV (PAW, Γ point, dipole correction) then relaxed it for up to 12 steps, towards 0.12 eV/Å. Atoms tagged 0 stayed where the potentials put them, and those tagged 2 moved as one body. The undoped stacks' and crystalline oxides' values were calculated beforehand in the DFT code, with the same PAW files. A threshold shift is the vacuum step of a blank, which is the same stack with a layer of HfO₂, less this stack's. The blank's layer has as many cations as this one. What HSE06 adds to the blank is taken from a blank with eight. No cell was tested for whether bonds still join the silica to the hafnia.", "check_against_measurements": "At this dose the method failed its check. With La, Al and Y, mean shifts from the blank were 0.37 V off, where predicting no shift gives 0.29, though the three came out in the measured order. From the stack with no layer, which wasn't the check's zero, they were 0.20 V off. The measured values were interpolated or scaled from other doses, and the other elements and quantities are unchecked at this one. No measured shift was compared for Sn. Measured with Ti alone, in other stacks: about +0.25 V for 1 nm of its oxide (Maeng et al., Applied Physics Letters 96, 082905, 2010).", "limits": "There is no silicon channel, gate metal or fixed charge, and the layer was put at the interface by hand. The potentials have no explicit long-range electrostatics. PET-MAD's energies favour large dipoles more than r²SCAN's do, so it probably exaggerates differences between layers. The slab's free faces can set its gap. The melt's height is fixed by an assumed volume for each oxide, which the added thickness mostly repeats.", "note": "This is one small glass. Its step scatters from glass to glass by 0.6 to 1.2 V, depending on the layer, so only the mean of many is a prediction. A state's shares are as the DFT code divides it among the atoms, and another division would give other shares.", "zero_of_the_shifts": "The blank only adds HfO₂ to HfO₂, which should shift nothing, yet its vacuum step lies 0.41 ± 0.05 V from that of the stack with no layer, for an unknown cause. So the zero of these shifts is unsure by about that much, and those from the blank were mostly more negative than the measured ones. This layer's mean shift is negative from the blank and positive from the stack with no layer, so the calculation doesn't show which way it moves a threshold.", "threshold_shift_of_all_cells_V": {"mean": -0.137, "standard_error": 0.065, "cells": 120, "mean_from_the_stack_with_no_layer": 0.294}, "r2SCAN": {"vacuum_step_hafnia_less_silica_eV": -1.014, "slab_gap_eV": 2.312, "highest_filled_state_shares": {"O": 0.95, "Si": 0.0, "Hf": 0.05, "Sn": 0.0, "Ti": 0.0}, "lowest_empty_state_shares": {"O": 0.46, "Si": 0.01, "Hf": 0.01, "Sn": 0.28, "Ti": 0.24}, "threshold_shift_V": -0.457, "largest_force_left_eV_per_angstrom": 0.117, "dopants": {"Sn": {"effective_coordination_number": 4.54, "oxygen_bond_angstrom": 2.003, "share_of_its_oxygens_on_Si": 0.3, "share_of_its_oxygens_on_Hf": 0.22}, "Ti": {"effective_coordination_number": 4.2, "oxygen_bond_angstrom": 1.861, "share_of_its_oxygens_on_Si": 0.17, "share_of_its_oxygens_on_Hf": 0.3}}, "Si_O_Si_bridges": 43, "oxygens_on_one_Si": 10, "O_O_bonds": 0}, "structure_from_the_learned_potentials": {"cell_angstrom": [10.5, 10.5, 30.0], "elements": "O O O O O Si Si O Si Si Si O Si Si O O O Si O Si Si O O Si Si Si O O O O O Si O O O O O O O O Si O O O Si O O O O O O O O Si O O O Si Si O Si Si Si O Si O Si O O O O O Hf O O O Hf O Hf O O O O O O O Hf O O O Hf Hf O O O O Hf O O O O O O Hf Hf O Hf O Hf O O Hf O O Hf Hf O O Hf O Hf O Hf O Hf O Hf O O Hf O Hf O O Hf O O O O O O O Hf Hf O O O Sn O O O O Ti Ti O O O Ti Sn Sn O O Ti O O O Sn Ti Sn Ti O O Sn O O O O O O O", "tags": "101011000000111100101101001100010011001110100001010111001011010010110110211222221212112212212221212111111112222111222112211211122212121221211211111111111111111111111111111111111111", "positions_angstrom": [[0.301, 7.867, 11.208], [6.463, 9.793, 5.037], [9.282, 5.717, 12.314], [7.145, 3.904, 5.418], [8.58, 3.095, 12.389], [9.398, 0.784, 8.827], [5.062, 9.721, 5.875], [4.737, 3.018, 5.961], [2.286, 0.317, 5.955], [1.471, 7.931, 7.224], [6.609, 5.971, 8.31], [3.157, 4.156, 7.691], [2.913, 6.052, 11.383], [0.214, 6.573, 12.153], [1.063, 8.102, 8.797], [4.153, 5.22, 11.959], [5.326, 6.929, 7.936], [5.747, 4.28, 6.153], [4.467, 4.036, 15.474], [3.699, 2.698, 7.151], [10.349, 8.515, 9.786], [7.077, 0.904, 12.815], [3.79, 0.089, 5.319], [7.933, 2.147, 13.559], [8.681, 3.822, 5.986], [6.807, 9.943, 8.304], [10.138, 10.121, 9.689], [7.392, 8.18, 11.88], [4.597, 8.189, 5.765], [6.177, 4.528, 7.704], [0.676, 4.201, 8.33], [4.137, 2.337, 9.911], [8.748, 3.639, 7.606], [8.982, 10.395, 5.098], [1.442, 5.566, 11.926], [6.816, 6.387, 9.877], [1.889, 9.407, 6.666], [8.011, 6.479, 7.589], [9.84, 2.173, 9.516], [7.753, 0.68, 8.834], [2.214, 4.334, 8.992], [4.516, 2.015, 8.37], [5.266, 3.43, 10.363], [9.978, 0.842, 7.314], [9.97, 1.032, 5.698], [5.452, 10.163, 7.414], [8.366, 7.775, 5.275], [2.639, 3.058, 9.948], [2.732, 6.909, 6.971], [3.25, 7.525, 12.004], [0.962, 0.732, 5.091], [9.428, 9.508, 13.562], [4.218, 1.038, 10.869], [5.302, 4.118, 11.825], [9.45, 2.54, 5.339], [2.49, 1.681, 6.828], [8.867, 7.903, 9.64], [7.912, 9.303, 5.616], [7.381, 7.881, 10.31], [6.477, 9.016, 9.572], [9.066, 6.73, 6.33], [8.362, 4.501, 11.628], [4.341, 6.862, 6.626], [4.889, 5.607, 5.721], [3.644, 8.423, 13.354], [9.337, 5.275, 5.648], [9.71, 3.66, 8.901], [2.213, 9.124, 13.776], [0.046, 7.358, 6.66], [2.676, 5.707, 9.779], [8.957, 4.487, 10.107], [7.828, 9.237, 7.25], [9.569, 9.35, 23.423], [0.766, 9.423, 17.716], [10.23, 8.018, 15.783], [0.181, 0.6, 23.144], [6.9, 7.599, 24.514], [5.749, 2.35, 24.953], [4.309, 2.348, 23.434], [2.941, 9.341, 24.896], [9.276, 9.385, 21.332], [0.496, 5.85, 24.959], [1.193, 4.127, 19.372], [5.749, 5.853, 24.953], [4.07, 5.85, 21.215], [9.307, 2.423, 21.228], [6.901, 4.1, 24.519], [2.939, 5.844, 24.907], [1.565, 9.418, 20.869], [0.182, 4.098, 23.147], [9.566, 2.35, 23.426], [2.752, 7.574, 20.808], [2.904, 0.598, 22.948], [5.429, 4.098, 23.137], [2.94, 2.34, 24.912], [6.521, 7.554, 19.308], [9.567, 5.85, 23.422], [4.079, 2.313, 21.246], [0.497, 2.347, 24.963], [9.255, 5.773, 21.296], [2.284, 2.214, 16.371], [3.269, 10.193, 16.664], [4.09, 0.565, 19.282], [5.346, 2.289, 19.529], [0.069, 5.812, 19.783], [6.477, 4.017, 19.21], [10.489, 9.357, 19.655], [5.43, 7.596, 23.128], [4.312, 5.846, 23.433], [2.906, 7.586, 22.948], [8.188, 2.353, 24.891], [7.851, 7.575, 20.829], [10.139, 2.696, 17.137], [1.523, 2.302, 21.076], [1.649, 7.595, 24.533], [1.647, 4.095, 24.539], [8.157, 4.1, 22.934], [4.011, 4.024, 19.309], [5.321, 5.8, 19.438], [8.156, 0.604, 22.934], [6.898, 0.6, 24.517], [2.718, 6.989, 16.613], [2.749, 0.639, 20.773], [8.188, 9.35, 24.884], [2.691, 4.089, 20.813], [9.424, 0.594, 19.395], [7.904, 0.571, 20.799], [2.904, 4.087, 22.955], [0.498, 9.347, 24.96], [4.314, 9.346, 23.425], [6.752, 2.306, 21.045], [1.649, 0.596, 24.535], [1.557, 5.863, 21.167], [0.185, 7.6, 23.139], [7.817, 4.062, 20.802], [5.749, 9.35, 24.946], [8.189, 5.854, 24.886], [6.569, 0.544, 19.227], [8.159, 7.598, 22.931], [6.781, 9.337, 21.06], [9.182, 4.118, 19.193], [5.427, 0.6, 23.132], [0.099, 2.392, 19.605], [5.376, 9.288, 19.529], [9.815, 4.646, 15.319], [4.07, 9.322, 21.247], [5.353, 8.978, 17.336], [9.29, 6.455, 14.74], [6.79, 4.776, 11.968], [5.605, 2.001, 17.08], [6.922, 2.908, 14.606], [7.581, 7.319, 14.574], [9.287, 4.346, 17.215], [0.439, 9.232, 14.416], [4.27, 1.152, 14.601], [5.264, 6.028, 17.3], [9.195, 1.661, 14.398], [6.111, 3.526, 16.104], [5.025, 0.957, 12.678], [5.206, 0.164, 16.228], [4.374, 7.708, 14.645], [7.568, 4.462, 16.773], [3.3, 2.77, 14.911], [4.012, 7.584, 19.26], [6.771, 10.157, 15.15], [9.344, 7.659, 19.453], [0.307, 2.383, 15.224], [4.473, 7.403, 16.537], [7.411, 9.11, 13.623], [1.806, 0.461, 17.123], [6.755, 5.785, 21.006], [4.858, 9.481, 12.897], [0.996, 7.491, 17.25], [4.84, 2.967, 12.887], [10.303, 5.897, 17.619], [0.322, 7.157, 13.65], [1.496, 0.98, 18.96], [0.726, 0.33, 15.462], [1.306, 7.422, 19.256], [1.73, 3.072, 14.013]]}, "structure_after_r2SCAN": {"cell_angstrom": [10.5, 10.5, 30.0], "elements": "O O O O O Si Si O Si Si Si O Si Si O O O Si O Si Si O O Si Si Si O O O O O Si O O O O O O O O Si O O O Si O O O O O O O O Si O O O Si Si O Si Si Si O Si O Si O O O O O Hf O O O Hf O Hf O O O O O O O Hf O O O Hf Hf O O O O Hf O O O O O O Hf Hf O Hf O Hf O O Hf O O Hf Hf O O Hf O Hf O Hf O Hf O Hf O O Hf O Hf O O Hf O O O O O O O Hf Hf O O O Sn O O O O Ti Ti O O O Ti Sn Sn O O Ti O O O Sn Ti Sn Ti O O Sn O O O O O O O", "tags": "101011000000111100101101001100010011001110100001010111001011010010110110211222221212112212212221212111111112222111222112211211122212121221211211111111111111111111111111111111111111", "positions_angstrom": [[0.318, 7.806, 11.208], [6.463, 9.793, 5.037], [9.324, 5.643, 12.314], [7.145, 3.904, 5.418], [8.618, 3.024, 12.31], [9.397, 0.77, 8.829], [5.062, 9.721, 5.875], [4.737, 3.018, 5.961], [2.286, 0.317, 5.955], [1.471, 7.931, 7.224], [6.609, 5.971, 8.31], [3.157, 4.156, 7.691], [2.957, 5.945, 11.376], [0.264, 6.486, 12.12], [1.072, 8.094, 8.798], [4.152, 5.083, 12.0], [5.326, 6.929, 7.936], [5.747, 4.28, 6.153], [4.651, 3.837, 15.456], [3.699, 2.698, 7.151], [10.361, 8.489, 9.797], [7.177, 0.788, 12.689], [3.79, 0.089, 5.319], [8.047, 1.993, 13.444], [8.681, 3.822, 5.986], [6.807, 9.943, 8.304], [10.123, 10.094, 9.692], [7.396, 8.08, 11.865], [4.597, 8.189, 5.765], [6.177, 4.528, 7.704], [0.676, 4.201, 8.33], [4.144, 2.315, 9.912], [8.748, 3.639, 7.606], [8.982, 10.395, 5.098], [1.461, 5.454, 11.85], [6.819, 6.359, 9.873], [1.889, 9.407, 6.666], [8.011, 6.479, 7.589], [9.848, 2.161, 9.511], [7.75, 0.682, 8.832], [2.219, 4.306, 8.992], [4.516, 2.015, 8.37], [5.281, 3.402, 10.348], [9.978, 0.842, 7.314], [9.97, 1.032, 5.698], [5.452, 10.163, 7.414], [8.366, 7.775, 5.275], [2.642, 3.025, 9.94], [2.732, 6.909, 6.971], [3.297, 7.407, 11.992], [0.962, 0.732, 5.091], [9.538, 9.312, 13.514], [4.244, 1.011, 10.856], [5.353, 4.04, 11.829], [9.45, 2.54, 5.339], [2.49, 1.681, 6.828], [8.888, 7.859, 9.635], [7.912, 9.303, 5.616], [7.398, 7.844, 10.29], [6.509, 9.001, 9.571], [9.066, 6.73, 6.33], [8.388, 4.451, 11.607], [4.341, 6.862, 6.626], [4.889, 5.607, 5.721], [3.726, 8.315, 13.318], [9.337, 5.275, 5.648], [9.717, 3.645, 8.891], [2.281, 8.962, 13.769], [0.046, 7.358, 6.66], [2.739, 5.664, 9.764], [8.979, 4.487, 10.088], [7.828, 9.237, 7.25], [9.74, 9.072, 23.271], [0.981, 9.16, 17.585], [10.301, 7.796, 15.765], [0.353, 0.322, 22.992], [7.072, 7.321, 24.362], [5.92, 2.072, 24.801], [4.481, 2.07, 23.282], [3.112, 9.063, 24.744], [9.455, 9.105, 21.177], [0.668, 5.572, 24.807], [1.372, 3.848, 19.23], [5.921, 5.575, 24.801], [4.244, 5.6, 21.04], [9.472, 2.152, 21.074], [7.073, 3.822, 24.367], [3.111, 5.566, 24.755], [1.739, 9.148, 20.708], [0.354, 3.82, 22.995], [9.738, 2.072, 23.274], [2.935, 7.309, 20.649], [3.075, 0.32, 22.796], [5.601, 3.82, 22.985], [3.112, 2.062, 24.76], [6.688, 7.291, 19.174], [9.739, 5.572, 23.27], [4.244, 2.041, 21.086], [0.669, 2.069, 24.811], [9.424, 5.494, 21.141], [2.506, 1.964, 16.344], [3.403, 9.859, 16.473], [4.26, 0.293, 19.119], [5.523, 2.028, 19.384], [0.254, 5.532, 19.65], [6.657, 3.753, 19.036], [10.654, 9.08, 19.518], [5.602, 7.318, 22.976], [4.484, 5.568, 23.281], [3.078, 7.308, 22.796], [8.36, 2.075, 24.739], [8.03, 7.304, 20.683], [10.294, 2.45, 16.988], [1.687, 2.025, 20.94], [1.821, 7.317, 24.381], [1.819, 3.817, 24.387], [8.328, 3.822, 22.782], [4.185, 3.762, 19.158], [5.498, 5.54, 19.291], [8.328, 0.326, 22.782], [7.069, 0.322, 24.365], [2.841, 6.689, 16.427], [2.926, 0.368, 20.628], [8.36, 9.072, 24.732], [2.867, 3.817, 20.662], [9.61, 0.32, 19.249], [8.085, 0.309, 20.654], [3.076, 3.809, 22.803], [0.67, 9.069, 24.808], [4.485, 9.068, 23.273], [6.919, 2.046, 20.898], [1.821, 0.318, 24.383], [1.73, 5.595, 21.022], [0.356, 7.322, 22.987], [7.983, 3.794, 20.66], [5.921, 9.072, 24.795], [8.36, 5.576, 24.734], [6.754, 0.284, 19.091], [8.33, 7.32, 22.78], [6.966, 9.073, 20.919], [9.358, 3.844, 19.045], [5.599, 0.322, 22.98], [0.276, 2.118, 19.478], [5.565, 9.035, 19.401], [9.96, 4.388, 15.18], [4.244, 9.043, 21.089], [5.559, 8.781, 17.232], [9.409, 6.218, 14.713], [6.825, 4.735, 11.956], [5.762, 1.77, 17.01], [7.09, 2.706, 14.568], [7.716, 7.104, 14.542], [9.444, 4.104, 17.108], [0.527, 9.023, 14.402], [4.425, 0.997, 14.547], [5.415, 5.845, 17.16], [9.357, 1.461, 14.177], [6.281, 3.32, 16.062], [5.146, 0.842, 12.611], [5.326, -0.048, 16.147], [4.519, 7.63, 14.588], [7.735, 4.336, 16.651], [3.45, 2.581, 14.916], [4.167, 7.343, 19.059], [6.889, 10.037, 15.038], [9.521, 7.382, 19.298], [0.418, 2.168, 15.09], [4.586, 7.232, 16.485], [7.556, 8.894, 13.628], [1.982, 0.21, 17.013], [6.922, 5.51, 20.853], [4.857, 9.394, 12.786], [1.165, 7.228, 17.127], [4.988, 2.849, 12.872], [10.495, 5.619, 17.476], [0.435, 6.986, 13.64], [1.678, 0.719, 18.83], [0.82, 0.148, 15.414], [1.482, 7.143, 19.11], [1.888, 2.852, 13.972]]}, "run_times": ["melt and quench of 2 cells with the learned potential PET-MAD, 64 runs (180 atoms): 2,502 to 6,397 s each on 4 vCPUs (AMD EPYC, Intel Xeon).", "r²SCAN relaxation, 127 runs (180 atoms): 124 to 801 s each on 16 vCPUs (AMD EPYC, Intel Xeon).", "HSE06 single point, 4 runs (180 atoms): 538 to 1,555 s each on 16 vCPUs (AMD EPYC, Intel Xeon)."]}